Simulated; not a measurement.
{"formula": "Sr3InRhO6", "space_group": "R-3c", "property": "dielectric response", "method": {"name": "r²SCAN perturbation theory, at 0 K", "program": "dft", "known_error": "In our tests against measurements, in r²SCAN, electronic permittivities under 5, in transition metals' compounds, were typically 10% off (4 crystals), and static ones under 20 were 4% off (85, mostly measured at room temperature)."}, "notes": ["The indices and the reflectance, at normal incidence, hold well below the gap and above the vibrations, and the polarisability is by Clausius and Mossotti's relation. A single permittivity is a mean over directions, and the single index and the reflectance follow from the mean electronic permittivity. The principal indices are listed lowest first, and the birefringence is their spread.", "Tensors have x along a and y in the plane of a and b, and a Born tensor is that of the atom at its site's listed position, with a row for each direction of the field.", "The listed frequencies are harmonic, at Γ and transverse, with each degenerate set given once. Stability away from Γ wasn't calculated.", "The remaining notes are on the crystal's structure and ground state.", "The gap of an oxide of Zn, Cd, In or tetravalent Sn in r²SCAN is often half the real one."], "values": {"static_permittivity": 12.7, "electronic_permittivity": 4.52, "ionic_permittivity": 8.17, "refractive_index": 2.13, "principal_refractive_indices": [2.045, 2.045, 2.28], "birefringence": 0.234, "reflectance_below_the_gap": 0.13, "electronic_polarisability_Å3_per_formula_unit": 19.7, "static_permittivity_tensor": [[12.1, 0, 0], [0, 12.1, 0], [0, 0, 13.8]], "electronic_permittivity_tensor": [[4.18, 0, 0], [0, 4.18, 0], [0, 0, 5.2]], "born_charges_e": [{"site": "Sr", "mean": 2.64, "tensor": [[2.67, 0, 0], [0, 2.94, 0.33], [0, 0.23, 2.31]]}, {"site": "In", "mean": 2.93, "tensor": [[2.09, 0, 0], [0, 2.09, 0], [0, 0, 4.61]]}, {"site": "Rh", "mean": 1.62, "tensor": [[1.2, -0.04, 0], [0.04, 1.2, 0], [0, 0, 2.46]]}, {"site": "O", "mean": -2.08, "tensor": [[-1.67, 0.42, -0.16], [0.35, -2.23, 0.35], [-0.2, 0.34, -2.33]]}], "infrared_active_frequencies_cm-1": [117, 120, 131, 147, 162, 175, 186, 259, 266, 320, 354, 377, 402, 436, 472, 488, 527], "permittivity_that_each_adds": [0.58, 0.0, 0.24, 0.0, 0.01, 2.39, 1.55, 0.39, 0.76, 0.1, 0.2, 0.27, 0.07, 0.56, 0.32, 0.27, 0.45], "other_optical_frequencies_cm-1": [103, 115, 117, 123, 156, 159, 173, 195, 203, 223, 229, 233, 271, 289, 290, 359, 383, 406, 462, 498, 516, 531, 552, 555, 578], "highest_polar_longitudinal_frequency_cm-1": 601}, "structure": {"cell": {"a": 9.631, "c": 11.425}, "sites": [["Sr", "18e", 0.3694, 0, 0.25], ["In", "6a", 0, 0, 0.25], ["Rh", "6b", 0, 0, 0], ["O", "36f", 0.0206, 0.1748, 0.385]], "relaxed_in": "r²SCAN", "starting_structure": "a calculated one from the Materials Project"}, "ground_state": {"method": "r²SCAN", "program": "dft", "energy_above_hull_meV_per_atom": 0, "magnetic_order": "none"}, "notes_on_the_results": {"notes": ["Of the 8.17 that the ions add to the mean permittivity, 2.39 comes from the vibration at 175 cm⁻¹ (kinetic energy 54% Sr, 27% Rh and 13% O), 1.55 from that at 186 cm⁻¹ (49% Sr, 30% Rh and 13% O) and 0.76 from that at 266 cm⁻¹ (48% O, 31% In and 20% Rh). The lowest vibration that adds 0.1 or more is at 117 cm⁻¹ (67% Sr and 22% In), and adds 0.58. The polar vibrations' mean frequency, weighted by what each adds and taken over inverse squares, is 198 cm⁻¹.", "The lowest optical vibration's kinetic energy is 55% In and 36% Sr, and the highest one's 100% O.", "The structure's symmetry forbids piezoelectricity."]}, "run_times": {"this_property": ["r²SCAN DFPT Γ-point phonons, permittivity and Born charges with their ground state (22 atoms, 54 k-points, 54-point k-mesh for the density and further k-points of its own for the field's response): 60 s on 16 vCPUs (AMD EPYC)."]}}